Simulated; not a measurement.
{"formula": "SbPO4", "space_group": "P2_1/m", "property": "spin–orbit splittings at the band edges", "method": {"name": "r²SCAN with spin–orbit coupling", "program": "dft", "known_error": "In our tests on 11 semiconductors with no atom heavier than tellurium, r²SCAN's split-off energies were typically 5% under the measured ones (in Carrier and Wei, arXiv:cond-mat/0403409), while its gaps are usually too narrow, and its spin splittings have had only one test against measurement (Sakano et al., arXiv:1205.3005)."}, "notes": ["The bands, and so the gap, were made self-consistent with spin–orbit coupling, with no atom moved.", "The crystal has an inversion, which with time reversal keeps every level twofold, so no band's spins are split.", "Coordinates of k are in the reciprocal axes of the conventional cell.", "The remaining notes are on the crystal's structure and ground state.", "The gap in r²SCAN+rVV10 is typically 20 to 30% too narrow, by our tests."], "values": {"r²SCAN_gap_without_the_coupling_eV": 4.65, "r²SCAN_gap_with_the_coupling_eV": 4.61, "valence_top_at": "near k = (0, 0.46, 0.5)", "conduction_bottom_at": "zone-boundary point k = (0.5, 0, 0)", "valence_spin_splitting_meV": 0, "valence_spin_splitting_coefficient_α_eV_Å": 0, "conduction_spin_splitting_meV": 0, "conduction_spin_splitting_coefficient_α_eV_Å": 0}, "structure": {"cell": {"a": 4.728, "b": 6.761, "c": 5.069, "beta": 94.91}, "sites": [["Sb", "2e", 0.2044, 0.25, 0.1733], ["P", "2e", 0.7227, 0.25, 0.6083], ["O", "2e", 0.3948, 0.25, 0.5523], ["O", "2e", 0.8277, 0.25, 0.3251], ["O", "4f", 0.1758, 0.5698, 0.2301]], "relaxed_in": "r²SCAN+rVV10", "starting_structure": "a calculated one from the Materials Project"}, "ground_state": {"method": "r²SCAN+rVV10", "program": "dft", "energy_above_hull_meV_per_atom": 0, "magnetic_order": "none"}, "notes_on_the_results": {"notes": ["Without the coupling, neither edge is a threefold level that lies clear of the other bands, so no split-off energy is given."]}, "run_times": {"this_property": ["r²SCAN single point, 2 runs (12 atoms): 4 s (60 k-points) and 9 s (240 k-points) on 4 vCPUs (AMD EPYC).", "r²SCAN single point with band energies (12 atoms, 60 k-points, bands at 128 k-points): 5 s on 16 vCPUs (AMD EPYC).", "r²SCAN single point with band energies (12 atoms, 60 k-points, bands at 29 k-points): 6 s on 4 vCPUs (AMD EPYC).", "r²SCAN+SOC single point with band energies (12 atoms, 60 k-points, with a search for the band edges): 87 s on 16 vCPUs (AMD EPYC).", "Together these used 26 vCPU-minutes."]}}